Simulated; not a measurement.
{"material": "amorphous Sc₂O₃", "defect": "Ti in place of Sc", "method": "These results are calculated by density functional theory, in the hybrid HSE06 unless a key names another functional. The film is modelled by 6 periodic cells, with no surface, which were chosen from 11 for a low energy and a wide gap. First the learned potential PET-MAD-S 1.6 quenched them from the melt at about 300 K/ps, with springs to keep hot anions from pairing. r²SCAN then aged each by keeping whichever of over 100 local disturbances lowered it, and r²SCAN+rVV10 relaxed it to zero stress. Plain r²SCAN then relaxed its atoms once more. Each site is a random Sc atom of a cell. The film only relaxes about the defect, and isn't melted or annealed with it, so an impurity that was there during growth may be bonded otherwise. Our plane-wave PAW DFT code relaxed each charge at fixed volume and spin, first in r²SCAN (500 eV) from distorted starts and from the neighbouring charges' structures, and then in HSE06 (450 eV) from the best of those, at Γ. Spin–orbit coupling and zero-point motion are left out. Charged cells have Kumagai and Oba's correction, and vertical levels that of Gake et al., both in our own code, with the film's dielectric constants from perturbation theory in r²SCAN, at Γ in one to three of its cells.", "known_error": "In our tests, mostly on vacancies, H and main-group guests in oxides and nitrides, a site's thermodynamic level in HSE06 moved by 0.05 eV in VASP at the same structures (root mean square), by 0.2 in a cell four times as large, and by 0.2 with 60% more starts, which moved a mean of six sites by 0.1. Most hardly moved, and a few by 1 eV or more. Those starts moved HSE06's vertical levels by 0.4 eV, and formation energies in both HSE06 and r²SCAN by 0.2, apart from two sites in Si₃N₄. Where we compared them, HSE06's gaps of such cells lay from about 1.5 eV under measured ones (SiO₂ and AlN) to about 1 over (Nb₂O₅), so whether a level near an edge is in a real film's gap isn't settled.", "check_against_measurements": "In HSE06, eleven vertical levels in amorphous oxides were 0.9 eV from measured absorption, photoemission and detrapping energies (root mean square), which misses our bar of 0.6, though an absorption also has the attraction that these leave out. The error in a change was 1.2 eV, against 2.1 for predicting none. HSE06's thermodynamic levels in two silicate glasses failed against redox potentials in melts: under 80% of pairs were in order, and changes were worse than predicting none. A melt compensates each charge and these cells don't, and the errors follow the defect's charge, by about 1 eV for each unit.", "definitions": "A level is the Fermi level at which two relaxed charges are equal in energy, whatever barrier lies between them. A vertical level keeps the atoms of its first charge, and has no attraction between electron and hole. Each method's edges are its own highest filled and lowest empty levels of the same cell with nothing added. They can be tail states, and they and the film's own traps can lie on the miscoordinated atoms that a fast quench leaves. U is the level at which a charge gains an electron less that at which it loses one. It is given only at sites where every carrier is on or beside the defect, and the spin on the Ti changes in both steps with no bond between anions made or broken, so its mean needn't be the difference of the mean levels. A carrier counts as spread if under about half of it lies in a sphere of 15 atoms' volume. So small a cell can't hold a shallow, hydrogen-like state. A state with no unpaired electron is spin-restricted. Each method has its own state of each charge, which is the lowest that it found, except that one with a spread carrier has to be 0.7 eV lower to count, and one with a carrier trapped elsewhere 0.5 eV. Charges that weren't tried can be lower, as the film itself can trap further carriers. A bond is any contact within 0.45 Å of the covalent radii's sum that no third atom bridges at over 80°. Formation energies have the Fermi level at the method's own valence edge, and exchange atoms with ω-Ti and hcp Sc. They leave out what the glass itself gained, where undoing the defect shows a gain. If the Ti held all the change, its formal valence would be the charge plus 3. An atom's spin or share is that in its Voronoi cell.", "charges_tried": ["+1", "0", "−1"], "site": "2 of 6", "place_angstrom": [0.04, 0.42, 2.34], "bonds_of_the_Sc_that_was_there_in_r2scan": "O at 2.04, O at 2.08, O at 2.11, O at 2.11, O at 2.25, O at 2.28 Å", "the_host_cells_atoms_by_number_of_bonds_in_r2scan": {"O": {"3": 11, "4": 45, "5": 7}, "Sc": {"5": 8, "6": 30, "7": 4}}, "structure_before_relaxing_made_from_the_r2scan_host": {"lattice_angstrom": [[10.679, -0.24, -0.028], [-0.235, 10.701, 0.098], [-0.025, 0.101, 10.913]], "positions_angstrom": {"O1": [5.92, 8.95, 7.25], "O2": [6.5, 0.96, 1.56], "O3": [4.73, 3.15, 10.09], "O4": [3.81, 9.25, 5.46], "O5": [9.81, 4.94, 9.51], "O6": [1.84, 2.61, 9.66], "O7": [7.62, 6.35, 4.8], "O8": [2.94, 4.02, 7.15], "O9": [4.9, 6.62, 2.49], "O10": [10.43, 7.69, 9.77], "O11": [0.27, 3.4, 7.5], "O12": [9.78, 7.19, 1.46], "O13": [8.66, 9.43, 6.65], "O14": [5.4, 3.87, 2.18], "O15": [4.37, 1.11, 4.86], "O16": [0.79, 4.89, 5.34], "O17": [3.0, 8.47, 8.51], "O18": [10.64, 4.6, 1.45], "O19": [6.37, 9.04, 4.39], "O20": [2.04, 5.55, 9.33], "O21": [6.69, 1.15, 6.98], "O22": [1.56, 1.5, 5.84], "O23": [7.28, 8.79, 1.49], "O24": [6.85, 0.42, 9.81], "O25": [7.48, 5.99, 2.14], "O26": [5.34, 8.42, 10.46], "O27": [2.29, 5.14, 2.94], "O28": [6.1, 3.7, 5.0], "O29": [8.24, 4.05, 6.85], "O30": [1.29, 0.36, 8.32], "O31": [7.5, 6.68, 7.44], "O32": [1.8, 9.59, 10.68], "O33": [0.9, 9.57, 5.97], "O34": [9.41, 0.89, 8.47], "O35": [2.54, 3.85, 0.85], "O36": [9.06, 3.63, 4.31], "O37": [9.48, 1.37, 5.72], "O38": [9.7, -0.19, 11.23], "O39": [3.92, 1.31, 7.78], "O40": [8.08, 3.59, 1.12], "O41": [8.03, 8.69, 9.21], "O42": [1.45, 1.08, 0.92], "O43": [2.27, 7.43, 3.95], "O44": [7.36, 2.96, 9.67], "O45": [1.53, 10.26, 3.21], "O46": [9.19, 9.48, 3.32], "O47": [4.82, 6.32, 5.17], "O48": [4.97, 6.29, 7.97], "O49": [2.33, 6.69, 6.5], "O50": [10.19, 6.74, 4.07], "O51": [10.32, 6.41, 6.93], "O52": [7.57, 6.5, 10.36], "O53": [10.01, 2.49, 10.49], "O54": [8.98, 1.26, 2.2], "O55": [6.88, 1.05, 4.25], "O56": [2.14, 6.92, 0.93], "O57": [3.67, 1.61, 2.14], "O58": [4.33, 9.41, 2.17], "O59": [0.57, 2.4, 3.29], "O60": [5.45, 3.69, 7.64], "O61": [4.99, 5.65, 10.79], "O62": [4.11, 0.42, 10.58], "O63": [3.42, 3.53, 4.47], "Sc64": [9.56, 3.13, 2.46], "Sc65": [4.39, 2.8, 6.05], "Sc66": [9.19, 6.71, 8.6], "Sc67": [9.34, 5.32, 5.41], "Sc68": [2.61, 10.26, 1.5], "Sc69": [2.02, 2.23, 7.72], "Sc70": [4.03, 4.77, 8.87], "Sc71": [5.4, 2.01, 3.08], "Sc72": [3.97, 7.75, 6.91], "Sc73": [6.36, 5.16, 6.64], "Sc74": [5.76, 1.93, 8.77], "Sc75": [3.26, 2.12, 0.15], "Sc76": [9.01, 8.55, 0.05], "Sc77": [5.55, 10.08, 0.5], "Sc78": [1.72, 7.7, 9.99], "Sc79": [8.94, 5.42, 0.62], "Sc80": [-0.39, 10.89, 6.84], "Sc81": [1.17, 5.24, 7.44], "Sc82": [2.37, 3.09, 2.8], "Sc83": [7.77, 2.39, 5.55], "Sc84": [7.61, 10.4, 8.22], "Sc85": [6.18, 7.11, 0.94], "Sc86": [0.82, 4.22, 10.56], "Sc87": [7.37, 8.13, 5.98], "Sc88": [0.87, 7.71, 5.48], "Sc89": [8.61, 7.55, 3.05], "Sc90": [3.53, 5.56, 1.33], "Sc91": [5.51, 10.53, 5.68], "Sc92": [6.29, 7.58, 8.94], "Sc93": [2.85, 10.33, 9.07], "Sc94": [9.14, 3.12, 8.57], "Sc95": [6.23, 3.95, 0.29], "Sc96": [0.89, 6.57, 2.48], "Sc97": [4.29, 8.16, 3.73], "Sc98": [7.44, 10.43, 3.02], "Sc99": [6.1, 5.31, 3.58], "Sc100": [2.54, -0.04, 4.89], "Sc101": [2.83, 5.45, 4.86], "Sc102": [0.22, 2.91, 5.29], "Sc103": [8.21, 1.5, 0.21], "Sc104": [0.36, 1.0, 10.06], "Ti105": [0.04, 0.42, 2.34]}}, "gap_in_hse06_ev": 5.66, "gap_in_r2scan_ev": 4.41, "levels": [{"charges": "+1/0", "above_valence_edge_in_hse06_ev": 3.7, "below_conduction_edge_in_hse06_ev": 1.96, "above_valence_edge_in_r2scan_ev": 3.22}, {"charges": "0/−1", "above_valence_edge_in_hse06_ev": 4.98, "below_conduction_edge_in_hse06_ev": 0.68, "above_valence_edge_in_r2scan_ev": 4.16}], "vertical_levels": [{"from_charge": "+1", "to_charge": "0", "above_valence_edge_in_hse06_ev": 4.86, "below_conduction_edge_in_hse06_ev": 0.8}, {"from_charge": "0", "to_charge": "+1", "above_valence_edge_in_hse06_ev": 2.49, "below_conduction_edge_in_hse06_ev": 3.18}, {"from_charge": "−1", "to_charge": "0", "above_valence_edge_in_hse06_ev": 3.9, "below_conduction_edge_in_hse06_ev": 1.76}], "u_by_charge_in_hse06_ev": {"0": 1.28}, "states_in_hse06": [{"charge": "+1", "unpaired_electrons": 0, "lowest_of_the_charges_tried_at_fermi_levels": "below 3.70 eV", "formation_energy_in_r2scan_ev": -1.26, "correction_included_in_hse06_ev": 0.08, "bonds_of_the_added_Ti": "O at 1.92, O at 1.92, O at 1.92, O at 1.95, O at 2.13, O at 2.19 Å", "other_minima": [{"uncorrected_energy_over_this_in_hse06_ev": 0.23, "unpaired_electrons": 0}], "unpaired_electrons_tried_in_either_method": [0], "starts": {"HSE06": 2, "r²SCAN": 7}, "largest_force_ev_per_angstrom": 0.03, "relaxed_positions_of_atoms_that_moved_over_0.15_angstrom": {"O19": [6.58, 9.08, 4.4], "O45": [1.39, 10.39, 3.17], "O46": [9.37, 9.58, 3.13]}}, {"charge": "0", "unpaired_electrons": 1, "carriers": "on or beside the defect", "lowest_of_the_charges_tried_at_fermi_levels": "above 3.70 eV and below 4.98 eV", "formation_energy_in_r2scan_ev": 1.96, "bonds_of_the_added_Ti": "O at 1.96, O at 1.99, O at 2.02, O at 2.10, O at 2.27, O at 2.36 Å", "atoms_with_most_spin": [{"atom": "Ti105", "spin": 0.86}], "other_minima": [{"uncorrected_energy_over_this_in_hse06_ev": 0.14, "unpaired_electrons": 1}], "unpaired_electrons_tried_in_either_method": [1], "starts": {"HSE06": 2, "r²SCAN": 9}, "largest_force_ev_per_angstrom": 0.019}, {"charge": "−1", "unpaired_electrons": 2, "carriers": "on or beside the defect", "lowest_of_the_charges_tried_at_fermi_levels": "above 4.98 eV", "formation_energy_in_r2scan_ev": 6.12, "correction_included_in_hse06_ev": 0.1, "bonds_of_the_added_Ti": "O at 2.09, O at 2.10, O at 2.17, O at 2.20, O at 2.34, O at 2.42 Å", "atoms_with_most_spin": [{"atom": "Ti105", "spin": 1.59}], "other_minima": [{"uncorrected_energy_over_this_in_hse06_ev": 0.4, "unpaired_electrons": 0}], "unpaired_electrons_tried_in_either_method": [0, 2], "starts": {"HSE06": 3, "r²SCAN": 10}, "largest_force_ev_per_angstrom": 0.038}]}